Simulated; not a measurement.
{"formula": "BaAsSe2", "space_group": "C2", "property": "Seebeck coefficient against doping and temperature", "of": {"carriers": "electrons"}, "method": {"name": "Boltzmann equation at a constant relaxation time, on HSE06's bands with spin–orbit coupling, as our own script fitted them to its levels and r²SCAN's", "program": "The DFT code and BoltzTraP2 26.3.1", "known_error": "In our only tests with gaps over 1 eV in r²SCAN, on three oxides and TiCoSb, whose gaps reach 2.2 eV, it fell short of all 14 measured coefficients, typically by a third."}, "notes": ["BoltzTraP2 interpolated the bands from 527 k-points that symmetry leaves distinct, and misses further points near the edges by about 2 meV.", "Each mass is that of one parabolic band with as many electrons and the same conductivity or Seebeck coefficient.", "The values without an axis are for grains of all orientations side by side. In so low a symmetry the axes are the conductivity's principal ones, which are found anew at each doping and temperature.", "While one sign of carrier conducts, the coefficient depends on how the relaxation time changes with energy, and not on its length. The second set of values has scattering in proportion to the density of states, which in doped crystals missed measurements by more, nearly always falling short, and sometimes had the wrong sign.", "The highest power factor is sought among the dopings of 10¹⁷ to 10²¹ per cm³ that give the coefficient the carriers' own sign, and leave the Fermi level within 0.5 eV of the gap.", "Doping only moves the Fermi level in the static crystal's bands, which is crude at 10²¹ per cm³. Phonon drag and polarons are left out, and whether the crystal can be so doped or so heated isn't calculated.", "The remaining notes are on the crystal's structure and ground state.", "The gap in r²SCAN+rVV10 is typically 20 to 30% too narrow, by our tests."], "values": {"net_doping_per_cm3": [1e+18, 1e+19, 1e+20, 1e+21], "seebeck_coefficient_microvolt_per_K": {"300 K": [-457, -264, -102, -31], "600 K": [-554, -358, -175, -58], "900 K": [-614, -416, -227, -80]}, "seebeck_coefficient_with_scattering_by_density_of_states_microvolt_per_K": {"300 K": [-400, -210, -61, -3], "600 K": [-491, -295, -115, -10], "900 K": [-544, -347, -158, -25]}, "seebeck_coefficient_by_axis_microvolt_per_K": {"best conducting": {"300 K": [-455, -262, -98, -43], "600 K": [-547, -350, -166, -74], "900 K": [-600, -402, -212, -97]}, "second": {"300 K": [-461, -268, -107, -19], "600 K": [-566, -370, -189, -39], "900 K": [-633, -436, -247, -60]}, "third": {"300 K": [-454, -261, -99, -19], "600 K": [-547, -351, -167, -44], "900 K": [-602, -405, -215, -71]}}, "conductivity_over_relaxation_time_1e18_per_ohm_m_s": {"300 K": [0.069, 0.69, 6.4, 41], "600 K": [0.062, 0.62, 5.8, 39], "900 K": [0.054, 0.54, 5.2, 36]}, "conductivity_over_relaxation_time_by_axis_1e18_per_ohm_m_s": {"best conducting": {"300 K": [0.11, 1.1, 10, 62], "600 K": [0.097, 0.96, 8.9, 60], "900 K": [0.081, 0.81, 7.5, 57]}, "second": {"300 K": [0.075, 0.75, 7.2, 51], "600 K": [0.071, 0.71, 6.9, 48], "900 K": [0.067, 0.67, 6.6, 44]}, "third": {"300 K": [0.021, 0.2, 1.8, 9.3], "600 K": [0.018, 0.18, 1.6, 8.9], "900 K": [0.015, 0.15, 1.4, 8.4]}}, "fermi_level_above_the_conduction_band_bottom_eV": {"300 K": [-0.07, -0.01, 0.09, 0.34], "600 K": [-0.2, -0.08, 0.06, 0.33], "900 K": [-0.36, -0.18, 0.02, 0.31]}, "conductivity_mass_in_electron_masses": {"300 K": [0.41, 0.41, 0.44, 0.69], "600 K": [0.45, 0.46, 0.49, 0.73], "900 K": [0.52, 0.52, 0.55, 0.78]}, "seebeck_mass_in_electron_masses": {"300 K": [0.76, 0.76, 0.79, 1.0], "600 K": [0.8, 0.8, 0.83, 0.98], "900 K": [0.85, 0.85, 0.87, 0.93]}, "highest_power_factor_over_relaxation_time_1e10_W_per_m_K2_s": {"300 K": 6.8, "600 K": 18, "900 K": 31}, "doping_at_that_power_factor_per_cm3": {"300 K": 6e+19, "600 K": 2e+20, "900 K": 3e+20}, "seebeck_coefficient_at_that_power_factor_microvolt_per_K": {"300 K": -133, "600 K": -137, "900 K": -148}, "gap_of_these_bands_eV": 1.9}, "structure": {"cell": {"a": 12.463, "b": 6.481, "c": 6.125, "beta": 91.24}, "sites": [["Ba", "4c", 0.1818, 0, 0.2499], ["As", "4c", 0.0172, 0.5357, 0.6987], ["Se", "4c", 0.0799, 0.879, 0.7483], ["Se", "4c", 0.1743, 0.5029, 0.2437]], "relaxed_in": "r²SCAN+rVV10", "starting_structure": "a calculated one from the Alexandria database"}, "ground_state": {"method": "r²SCAN+rVV10", "program": "dft", "energy_above_hull_meV_per_atom": 77, "magnetic_order": "none"}, "notes_on_the_results": {"notes": ["The bands are r²SCAN's, corrected by a fit to HSE06's own levels at 38 k-points. Near the edges the fit misses a point that is left out of it by about 6 meV, on average.", "The bands have a gap of 1.90 eV, against a gap of 1.43 eV in r²SCAN with spin–orbit coupling.", "Within 0.3 eV of their bottom, the conduction bands have minima at the zone-boundary point k = (0.5, 0.5, 0) (2 valleys). Here k is in the reciprocal axes of the conventional cell. Valleys with a barrier of under 15 meV between them count as one."]}, "run_times": {"this_property": ["r²SCAN single point, 2 runs (8 atoms): 10 s (48 k-points) and 18 s (144 k-points) on 4 vCPUs (AMD EPYC).", "r²SCAN single point with band energies, 2 runs (8 atoms, 48 k-points): 26 s (bands at 55 k-points) and 41 s (bands at 92 k-points) on 4 vCPUs (AMD EPYC).", "r²SCAN+SOC single point with band energies, 8 runs (8 atoms, 48 k-points): from 11 s (bands at 36 k-points) to 2.0 min (bands at 132 k-points) on 16 vCPUs, summing to 6.7 min.", "Gaussian-process model of a hybrid's correction to the bands, 3 runs: 3 s each on 4 vCPUs (AMD EPYC), summing to 9 s.", "HSE06+SOC single point with band energies, 2 runs (8 atoms, 18 k-points, light settings): 79 s (bands at 12 k-points) and 6.0 min (bands at 18 k-points) on 16 vCPUs.", "BoltzTraP2, band interpolation and Boltzmann transport (8 atoms, 16 bands, 527 irreducible k-points): 4 s on 4 vCPUs (AMD EPYC).", "BoltzTraP2, band interpolation and search for valleys (8 atoms, 16 bands, 527 irreducible k-points): 2 s on 4 vCPUs (AMD EPYC).", "Together these used 3.9 vCPU-hours."]}}